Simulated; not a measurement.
{"formula": "Y2Au5Ga3", "space_group": "Cmc2_1", "property": "orbital make-up of the electronic states", "method": {"name": "r²SCAN, with Löwdin's projections of the states", "program": "our DFT code", "known_error": "In our tests on 61 crystals, our DFT code and VASP agreed within 0.05 eV on a centre and 1 point on a share nine times in ten, but another choice of orbitals often changes a share by 10 to 60% of itself, and typically moves a centre by 0.1 eV, or by 0.3 for an early metal's d and 0.7 for a metal's p."}, "notes": ["Our DFT code projects the states on free atoms' orbitals, made orthogonal by Löwdin's method, and our own script averages over energy, so counts and shares are approximate.", "A shell's centre is the mean energy of the middle 80% of its filled states, over all its element's atoms, and its marks are the means around their 10% and 90% points. Its count includes its share of the bonds, so a formally empty shell has one too.", "Energies are from the Fermi level, and states are counted down to −12 eV, or −17 for Y 4d, Ga 4s and Ga 4p. A shell may have gaps between its marks, so its centre is a mean and needn't be a level. Weight in a distant band can pull a mark far out, and the centre too.", "Densities of states are of both spins, and are converged to about 5%, except beside narrow peaks and in dips. Those at the Fermi level are averaged over about 0.1 eV, so beside a steep edge they take in its tail.", "The rest of the states lies in shells that aren't named, such as most elements' outer s, or in no orbital, as between the atoms. Most metals' empty p shells aren't projected on, so their neighbours' counts and shares take in part of that weight.", "The d shell of Y is wide enough to take in part of the neighbours' states, so its weight in the filled states and at the Fermi level can be too high.", "These states are calculated without spin–orbit coupling, which would split Au 5d."], "structure": {"cell": {"a": 4.447, "b": 24.501, "c": 7.069}, "sites": [["Y", "4a", 0, 0.0184, 0], ["Y", "4a", 0, 0.3248, 0.011], ["Au", "4a", 0, 0.1059, 0.3052], ["Au", "4a", 0, 0.1987, 0.8284], ["Au", "4a", 0, 0.2172, 0.2394], ["Au", "4a", 0, 0.3807, 0.5171], ["Au", "4a", 0, 0.4502, 0.1962], ["Ga", "4a", 0, 0.1031, 0.6829], ["Ga", "4a", 0, 0.2742, 0.5415], ["Ga", "4a", 0, 0.4485, 0.8087]], "relaxed_in": "r²SCAN", "starting_structure": "a calculated one from the Alexandria database"}, "values": {"filled_shells": {"Y 4d": {"electrons_per_atom": 2.1, "centre_eV": -2.86, "lower_mark_eV": -7.2, "upper_mark_eV": -0.3}, "Au 5d": {"electrons_per_atom": 9.6, "centre_eV": -5.01, "lower_mark_eV": -6.3, "upper_mark_eV": -3.5}, "Ga 4s": {"electrons_per_atom": 1.3, "centre_eV": -6.88, "lower_mark_eV": -9.2, "upper_mark_eV": -1.7}, "Ga 4p": {"electrons_per_atom": 2.5, "centre_eV": -3.37, "lower_mark_eV": -6.8, "upper_mark_eV": -0.5}}, "states_at_the_fermi_level_per_eV_per_atom": 0.41, "mean_states_per_eV_per_atom_in_ranges_from_the_fermi_level": {"−1.5 to 0 eV": 0.41, "−0.3 to 0 eV": 0.41, "0 to 0.3 eV": 0.42, "0 to 1.5 eV": 0.34}, "shares_at_the_fermi_level_percent": {"Ga 4p": 35, "Y 4d": 33, "Au 5d": 13, "Ga 4s": 4, "the rest": 15}, "states_at_the_fermi_level_per_eV_per_atom_of_its_element": {"Y 4d": 0.66, "Au 5d": 0.1, "Ga 4s": 0.06, "Ga 4p": 0.48}}, "ground_state": {"method": "r²SCAN", "program": "our DFT code", "energy_above_hull_meV_per_atom": 16, "magnetic_order": "none"}, "notes_on_the_results": {"notes": ["Within 1.5 eV of the Fermi level the density of states, per eV and atom and averaged over about 0.1 eV, is highest (0.51) at −0.60 eV. Within 1.5 eV of the Fermi level it is lowest (0.26) at +1.00 eV."]}, "run_times": {"this_property": ["Our DFT code, r²SCAN single point with density of states (20 atoms, 320 k-points, 2,250-point k-mesh for the density of states): 9.9 min on 16 vCPUs (Intel Xeon)."]}}